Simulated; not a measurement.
{"formula": "Nb3Fe8Ga", "space_group": "R3m", "property": "orbital make-up of the electronic states", "method": {"name": "r²SCAN, with Löwdin's projections of the states", "program": "our DFT code", "known_error": "In our tests on 61 crystals, our DFT code and VASP agreed within 0.05 eV on a centre and 1 point on a share nine times in ten, but another choice of orbitals often changes a share by 10 to 60% of itself, and typically moves a centre by 0.1 eV, or by 0.3 for an early metal's d and 0.7 for a metal's p."}, "notes": ["Our DFT code projects the states on free atoms' orbitals, made orthogonal by Löwdin's method, and our own script averages over energy, so counts and shares are approximate.", "A shell's centre is the mean energy of the middle 80% of its filled states, over all its element's atoms, and its marks are the means around their 10% and 90% points. Its count includes its share of the bonds, so a formally empty shell has one too.", "Energies are from the Fermi level, and states are counted down to −12 eV, or −17 for Nb 4d, Ga 4s and Ga 4p. A shell may have gaps between its marks, so its centre is a mean and needn't be a level. Weight in a distant band can pull a mark far out, and the centre too.", "Densities of states are of both spins, and are converged to about 5%, except beside narrow peaks and in dips. Those at the Fermi level are averaged over about 0.1 eV, so beside a steep edge they take in its tail.", "The rest of the states lies in shells that aren't named, such as most elements' outer s, or in no orbital, as between the atoms. Most metals' empty p shells aren't projected on, so their neighbours' counts and shares take in part of that weight.", "The remaining notes are on the crystal's structure and ground state.", "r²SCAN puts the magnetic metals Cr, Fe and Co too low in energy beside many of their compounds, so one that has been made can seem unstable, most of all where that element is among its competing phases.", "r²SCAN can give a metal moments that are too large, or that the real one lacks, and can choose the wrong order."], "structure": {"cell": {"a": 4.831, "c": 23.72}, "sites": [["Nb", "3a", 0, 0, 0], ["Nb", "3a", 0, 0, 0.1269], ["Nb", "3a", 0, 0, 0.505], ["Fe", "3a", 0, 0, 0.3146], ["Fe", "3a", 0, 0, 0.8146], ["Fe", "9b", 0.1668, 0.8332, 0.3976], ["Fe", "9b", 0.1672, 0.8328, 0.8982], ["Ga", "3a", 0, 0, 0.6282]], "relaxed_in": "r²SCAN", "starting_structure": "a calculated one from the Alexandria database"}, "values": {"filled_shells": {"Nb 4d": {"electrons_per_atom": 4.3, "centre_eV": -2.56, "lower_mark_eV": -4.9, "upper_mark_eV": -0.6}, "Fe 3d": {"electrons_per_atom": 6.8, "centre_eV": -2.63, "lower_mark_eV": -4.5, "upper_mark_eV": -0.9}, "Ga 4s": {"electrons_per_atom": 1.2, "centre_eV": -7.34, "lower_mark_eV": -8.9, "upper_mark_eV": -2.6}, "Ga 4p": {"electrons_per_atom": 2.7, "centre_eV": -3.67, "lower_mark_eV": -6.1, "upper_mark_eV": -1.0}}, "states_at_the_fermi_level_per_eV_per_atom": 0.79, "mean_states_per_eV_per_atom_in_ranges_from_the_fermi_level": {"−1.5 to 0 eV": 0.95, "−0.3 to 0 eV": 0.72, "0 to 0.3 eV": 0.8, "0 to 1.5 eV": 0.88}, "shares_at_the_fermi_level_percent": {"Fe 3d": 49, "Nb 4d": 41, "Ga 4p": 3, "the rest": 7}, "states_at_the_fermi_level_per_eV_per_atom_of_its_element": {"Nb 4d": 1.29, "Fe 3d": 0.57, "Ga 4s": 0.018, "Ga 4p": 0.28}}, "ground_state": {"method": "r²SCAN", "program": "our DFT code", "energy_above_hull_meV_per_atom": 62, "magnetic_order": "ferrimagnetic"}, "notes_on_the_results": {"notes": ["Within 1.5 eV of the Fermi level the density of states, per eV and atom and averaged over about 0.1 eV, is highest (1.68) at the lower end of that range. Within 1.5 eV of the Fermi level it is lowest (0.52) at −0.40 eV."]}, "run_times": {"this_property": ["Our DFT code, r²SCAN single point with density of states (12 atoms, 9×9×9 k-mesh, 16×16×16 k-mesh for the density of states, spin-polarised): 5.6 min on 16 vCPUs (Intel Xeon)."]}}